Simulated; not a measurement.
{"formula": "Gd2Re2Si2B", "space_group": "C2/m", "property": "plasma frequency and Fermi velocity", "method": {"name": "r²SCAN", "program": "The DFT code and BoltzTraP2 26.3.1", "known_error": "In our tests on 28 metals, its plasma frequencies missed the measured ones by 13% in the median and were mostly too high, most of all in the magnets Fe and FeSn, at 1.7 and 2.6 times the measured."}, "notes": ["BoltzTraP2 interpolated the bands from 1224 irreducible k-points. The sums over the Fermi surface are at 300 K, without spin–orbit coupling. The plasma frequency is Drude's, unscreened. All electrons are taken to have one mean free path λ, which isn't calculated. Correlations that make electrons heavier are left out.", "These are the figures of the magnetic order that is given, and can change much with that order.", "The remaining notes are on the crystal's structure and ground state.", "r²SCAN can choose the wrong magnetic order in a metal."], "caution": "The crystal's structure or ground state is in some doubt; see the notes after the results.", "values": {"plasma_frequency_eV": 3.15, "rms_fermi_velocity_1e5_m_per_s": 3.67, "resistivity_times_mean_free_path_1e-16_ohm_m2": 19.8, "lowest_plasma_frequency_eV": 2.56, "highest_plasma_frequency_eV": 3.88, "resistivity_times_mean_free_path_along_best_axis_1e-16_ohm_m2": 13.1, "resistivity_times_mean_free_path_along_worst_axis_1e-16_ohm_m2": 30.5, "spin_polarisation_of_current_percent": 28}, "structure": {"cell": {"a": 10.847, "b": 4.056, "c": 6.993, "beta": 126.25}, "sites": [["Gd", "4i", 0.4227, 0, 0.6934], ["Re", "4i", 0.216, 0, 0.088], ["Si", "4i", 0.1386, 0, 0.6777], ["B", "2a", 0, 0, 0]], "relaxed_in": "r²SCAN", "starting_structure": "a calculated one, made by putting other elements into a structure from the Materials Project or the Crystallography Open Database and relaxing it with the learned potential PET-OMat"}, "ground_state": {"method": "r²SCAN", "program": "dft", "energy_above_hull_meV_per_atom": 9, "magnetic_order": "ferromagnetic", "kind_of_order_is_decided_in_this_method": false}, "notes_on_the_results": {"notes": ["The plasma frequency is 3.88 eV along b, 2.85 at 11° from [10−1] and 2.56 at 18° from [101], with a root mean square of 3.15.", "The resistivity times λ is 13.1 × 10⁻¹⁶ Ω m² along b, 23.7 at 4° from [10−1] and 30.5 at 25° from the normal to the ab plane, with a harmonic mean of 19.8.", "The mean plasma frequency is 2.52 eV for the majority spin and 1.89 eV for the minority spin, which add in squares. In these sums the two spins have 0.27 and 0.23 states per eV and atom, with root-mean-square velocities of 4.01 and 3.24 × 10⁵ m/s. With one relaxation time, the current's spin polarisation is 28%, in favour of the majority spin.", "The remaining notes are on the crystal's structure and ground state.", "The magnetic order is undecided, since the lowest states are too close to rank with confidence."]}, "run_times": {"this_property": ["r²SCAN single point with band energies, 6 runs (7 atoms, 672 k-points, spin-polarised): from 14 s to 96 s (both of those: bands at 320 k-points) on 16 vCPUs, summing to 3.5 min.", "BoltzTraP2, band interpolation and Boltzmann transport, 3 runs (7 atoms): from 4 s (7 bands, 186 irreducible k-points) to 8 s (8 bands, 1,224 irreducible k-points) on 4 vCPUs (AMD EPYC), summing to 16 s.", "Together these used 57 vCPU-minutes."]}}